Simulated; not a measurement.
{"formula": "Fe5O2F8", "space_group": "P2_1/c", "property": "electric field gradients and quadrupole couplings", "method": {"name": "r²SCAN+U (U = 2.5 eV on Fe)", "program": "dft", "known_error": "In our tests on 74 crystals, none a known magnet or with a U, 83 quadrupole couplings lay typically 10% from the measured ones, but small ones can be far off, and in four salts with nearly degenerate d orbitals Fe's Mössbauer splittings were mostly 1.6 to 3 times too large."}, "notes": ["The gradients are for atoms at rest. Vzz is the tensor's principal value of largest size. A coupling is the size of eQVzz/h, for the isotope's tabulated quadrupole moment Q (Stone, IAEA, INDC(NDS)-0833, 2021). A site's number counts its element's sites in the structure's order.", "The gradients are those of the magnetic state, whose order, uneven filling of the orbitals or slight distortion can give a site a gradient or an asymmetry that the structure's symmetry forbids. Where it makes a site's atoms differ, the largest is given. An NQR line leaves out the hyperfine field of that order, which would split it.", "The remaining notes are on the crystal's structure and ground state.", "In our tests on five chlorides and bromides, the gap in r²SCAN with a U was up to 1.5 eV too narrow. We have tested no fluoride, whose gap may be several eV too narrow.", "r²SCAN+U can choose the wrong magnetic order, or give one to a crystal that really has none."], "caution": "Some of these results are doubtful; see the notes after them.", "structure": {"cell": {"a": 7.841, "b": 4.675, "c": 10.768, "beta": 116.95}, "sites": [["Fe", "2a", 0, 0, 0], ["Fe", "4e", 0.1992, 0.0344, 0.7812], ["Fe", "4e", 0.3749, 0.0163, 0.5886], ["O", "4e", 0.1752, 0.2049, 0.6207], ["F", "4e", 0.0043, 0.7262, 0.683], ["F", "4e", 0.2256, 0.6741, 0.4565], ["F", "4e", 0.391, 0.1974, 0.4133], ["F", "4e", 0.4048, 0.7062, 0.278]], "relaxed_in": "r²SCAN+U (U = 2.5 eV on Fe)", "starting_structure": "a calculated one from the Alexandria database"}, "values": {"sites": {"Fe1": {"Vzz_1e21_V_per_m2": 7.98, "asymmetry": 0.84}, "Fe2": {"Vzz_1e21_V_per_m2": -9.94, "asymmetry": 0.12}, "Fe3": {"Vzz_1e21_V_per_m2": 15.2, "asymmetry": 0.2}, "O": {"Vzz_1e21_V_per_m2": -3.62, "asymmetry": 0.34, "Vzz_axis": "at 90° to its shortest bond (to Fe)", "isotope": "17O", "quadrupole_coupling_size_MHz": 2.24, "highest_NQR_line_MHz": 0.657}, "F1": {"Vzz_1e21_V_per_m2": -7.0, "asymmetry": 0.78}, "F2": {"Vzz_1e21_V_per_m2": -6.95, "asymmetry": 0.77}, "F3": {"Vzz_1e21_V_per_m2": -8.12, "asymmetry": 0.66}, "F4": {"Vzz_1e21_V_per_m2": 6.97, "asymmetry": 0.98}}}, "ground_state": {"method": "r²SCAN+U", "program": "dft", "energy_above_hull_meV_per_atom": 47, "magnetic_order": "ferrimagnetic"}, "notes_on_the_results": {"notes": ["By Löwdin's projections, O's p orbital along the axis of Vzz holds 1.79 electrons, and the two across it 1.71 each on average. These counts move charge from anions to cations, so they compare only between sites with like neighbours, and to about 0.03 electron. In our tests an imbalance of under 0.2 electron followed the gradient poorly.", "Where the asymmetry is near 1, Vzz's sign and axis say little.", "The remaining notes are on the crystal's structure and ground state.", "The electrons with a U may settle in several states, and this is the lowest that a search found in this cell."]}, "run_times": {"this_property": ["r²SCAN+U single point with electric field gradients (30 atoms, 120 k-points, spin-polarised): 1.9 min on 16 vCPUs (Intel Xeon).", "r²SCAN+U single point (30 atoms, 120 k-points, spin-polarised): 1.9 min on 16 vCPUs (Intel Xeon).", "Together these used 62 vCPU-minutes."]}}